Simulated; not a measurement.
{"formula": "Mg5ZnSn", "space_group": "P4/mmm", "property": "orbital make-up of the electronic states", "method": {"name": "r²SCAN, with Löwdin's projections of the states", "program": "our DFT code", "known_error": "In our tests on 61 crystals, our DFT code and VASP agreed within 0.05 eV on a centre and 1 point on a share nine times in ten, but another choice of orbitals often changes a share by 10 to 60% of itself, and typically moves a centre by 0.1 eV, or by 0.3 for an early metal's d and 0.7 for a metal's p."}, "notes": ["Our DFT code projects the states on free atoms' orbitals, made orthogonal by Löwdin's method, and our own script averages over energy, so counts and shares are approximate.", "A shell's centre is the mean energy of the middle 80% of its filled states, over all its element's atoms, and its marks are the means around their 10% and 90% points. Its count includes its share of the bonds, so a formally empty shell has one too.", "In our tests against measurement (in arXiv:1505.05245 and arXiv:2007.11150), r²SCAN put the d states of Zn and Cd 1.6 to 3.2 eV too high.", "Energies are from the Fermi level, and states are counted down to −17 eV. A shell may have gaps between its marks, so its centre is a mean and needn't be a level. Weight in a distant band can pull a mark far out, and the centre too.", "Densities of states are of both spins, and are converged to about 5%, except beside narrow peaks and in dips. Those at the Fermi level are averaged over about 0.1 eV, so beside a steep edge they take in its tail.", "These states are calculated without spin–orbit coupling, which would split Sn 5p."], "caution": "Some of these results are doubtful; see the notes after them.", "values": {"filled_shells": {"Zn 3d": {"electrons_per_atom": 10.0, "centre_eV": -7.66, "lower_mark_eV": -7.7, "upper_mark_eV": -7.6}, "Sn 5s": {"electrons_per_atom": 1.8, "centre_eV": -7.77, "lower_mark_eV": -9.1, "upper_mark_eV": -3.4}, "Sn 5p": {"electrons_per_atom": 4.4, "centre_eV": -2.92, "lower_mark_eV": -5.0, "upper_mark_eV": -1.0}}, "states_at_the_fermi_level_per_eV_per_atom": 0.33, "mean_states_per_eV_per_atom_in_ranges_from_the_fermi_level": {"−1.5 to 0 eV": 0.29, "−0.3 to 0 eV": 0.28, "0 to 0.3 eV": 0.33, "0 to 1.5 eV": 0.36}, "shares_at_the_fermi_level_percent": {"Sn 5p": 12, "Sn 5s": 1, "the rest": 86}, "states_at_the_fermi_level_per_eV_per_atom_of_its_element": {"Zn 3d": 0.005, "Sn 5s": 0.027, "Sn 5p": 0.28}}, "structure": {"cell": {"a": 4.619, "c": 7.133}, "sites": [["Mg", "1a", 0, 0, 0], ["Mg", "4i", 0, 0.5, 0.2921], ["Zn", "1b", 0, 0, 0.5], ["Sn", "1c", 0.5, 0.5, 0]], "relaxed_in": "r²SCAN", "starting_structure": "a calculated one from the Alexandria database"}, "ground_state": {"method": "r²SCAN", "program": "our DFT code", "energy_above_hull_meV_per_atom": 56, "magnetic_order": "none"}, "notes_on_the_results": {"notes": ["Within 1.5 eV of the Fermi level the density of states, per eV and atom and averaged over about 0.1 eV, is highest (0.41) at the upper end of that range. Within 1.5 eV of the Fermi level it is lowest (0.24) at −0.40 eV.", "The rest of the states lies in shells that aren't named, such as most elements' outer s, or in no orbital, as between the atoms. At the Fermi level it is so large that the named shells are a poor description. Most metals' empty p shells aren't projected on, so their neighbours' counts and shares take in part of that weight."]}, "run_times": {"this_property": ["Our DFT code, r²SCAN single point with density of states (7 atoms, 320 k-points, 1,764-point k-mesh for the density of states): 27 s on 4 vCPUs (AMD EPYC)."]}}